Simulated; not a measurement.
{"formula": "TiMnCoGe", "space_group": "F-43m", "property": "piezoelectric response", "method": {"name": "r²SCAN, from the Berry phases and stresses of strained cells, the Born charges and the vibrations at Γ, at 0 K", "program": "dft", "known_error": "In our tests of r²SCAN on three crystals like wurtzite, d₃₃ was 2 to 20% from the measured one, and a soft crystal's coefficients, or those whose electrons' and atoms' parts largely cancel, can be much further off."}, "notes": ["The coefficients are the independent ones of one domain, in Voigt's notation, with x along a and y in the plane of a and b. e is for a held strain, and d for a free crystal. Both change sign in the inverted crystal.", "The remaining notes are on the crystal's structure and ground state.", "r²SCAN puts the magnetic metals Cr, Fe and Co too low in energy beside many of their compounds, so one that has been made can seem unstable, most of all where that element is among its competing phases.", "In an intermetallic compound, boride, carbide or silicide of a transition metal, the gap in r²SCAN can be too wide as well as too narrow."], "values": {"largest_longitudinal_e_C_per_m2": 0.8, "largest_longitudinal_d_pC_per_N": 2.9, "largest_shear_d_pC_per_N": 5.1, "size_of_hydrostatic_d_pC_per_N": 0.0, "largest_longitudinal_g_mV_m_per_N": 5.9, "largest_thickness_coupling_k2_percent": 0.3, "largest_shear_thickness_coupling_k2_percent": 0.7, "largest_clamped_film_e31f_C_per_m2": 0.74, "largest_harvesting_figure_GPa": 1.1, "e_C_per_m2": {"e14": -0.69}, "d_pC_per_N": {"d14": -5.1}, "elastic_constants_GPa": {"C11": 395, "C12": 135, "C44": 136}}, "structure": {"cell": {"a": 5.768}, "sites": [["Ti", "4a", 0, 0, 0], ["Mn", "4c", 0.25, 0.25, 0.25], ["Co", "4d", 0.75, 0.75, 0.75], ["Ge", "4b", 0.5, 0.5, 0.5]], "relaxed_in": "r²SCAN", "starting_structure": "a calculated one from the Open Quantum Materials Database"}, "ground_state": {"method": "r²SCAN", "program": "dft", "energy_above_hull_meV_per_atom": 172, "magnetic_order": "none"}, "notes_on_the_results": {"notes": ["The longitudinal e is largest in size along [111], at −0.80 C/m². Of that, −0.50 comes from the electrons with the atoms held, and −0.30 from the atoms' shifts, to which the vibration at 238 cm⁻¹ (67% Ge and 21% Co, by kinetic energy) gives −0.24.", "A plate's most nearly longitudinal thickness vibration has a coupling k² of up to 0.3%, with the plate's normal along [111]. Along it, the static permittivity with the cell held is 56.4, and the stiffness against stretching is 403 GPa. A shear thickness vibration's k² is up to 0.7%, with the normal along [110]. Its motion is along (x, y, z) = (0.00, 0.00, 1.00), with an e of 0.69 C/m² in size and a stiffness at zero field of 136 GPa. The static permittivity along that normal is 56.4.", "In a film that its substrate holds in the plane, the transverse coefficient e₃₁,f, which is the charge on its faces for a stretch in the plane, is up to 0.74 C/m² in size, with the film's normal along (x, y, z) = (0.41, 0.41, 0.82). With that normal, e₃₁,f is +0.74 C/m² for a stretch along (x, y, z) = (0.71, −0.71, 0.00), against +0.18 for one across that. Of the +0.74, +0.46 comes from the electrons with the atoms held, and +0.28 from the atoms' shifts, to which the vibration at 238 cm⁻¹ (67% Ge and 21% Co, by kinetic energy) gives +0.22. The harvesting figure e₃₁,f²/ε is up to 1.1 GPa, with the normal along (x, y, z) = (0.41, 0.41, 0.82), where the film's relative permittivity is 56.6.", "In size, the largest longitudinal d is 2.9 pC/N, along [111]. The largest voltage coefficient g of a plate with electrodes on its faces, which is d over the free crystal's permittivity, both along its normal, is 5.9 mV m/N, along [111]. The largest shear coefficient of any cut is 5.1 pC/N in size, with the field along [001], and the shear in the plane normal to the field. The crystal isn't polar, so an equal pressure on all sides gives no polarisation."]}, "run_times": {"this_property": ["r²SCAN DFPT Γ-point phonons, permittivity and Born charges with their ground state (4 atoms, 9×9×9 k-mesh, further k-points of its own for the field's response): 28 s on 4 vCPUs (AMD EPYC).", "r²SCAN single point with Berry-phase polarisation, 3 runs (4 atoms, 11×11×11 k-mesh): 6 to 14 s each on 4 vCPUs (AMD EPYC), summing to 33 s.", "Together these used 4.1 vCPU-minutes."]}}